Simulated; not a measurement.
{"formula": "Ag2ZnSn", "space_group": "P4/mmm", "property": "electric field gradients and quadrupole couplings", "method": {"name": "r²SCAN", "program": "dft", "known_error": "In our tests on 74 crystals, 83 quadrupole couplings of various elements lay typically 10% from the measured ones, and within 25% four times in five, though small ones can be far off."}, "notes": ["Spin–orbit coupling is left out, which can move the gradients at and beside Sn. In our tests it moved some heavy elements' by next to nothing, and Bi's in Bi₂Se₃ by over half.", "The remaining notes are on the crystal's structure and ground state.", "r²SCAN puts grey tin, the reference for Sn, about 0.1 eV per atom too far below white tin, the metal (against the real difference in Mehl et al., arXiv:2010.07168). So a metal's formation energy can be about 0.1 eV too high for each Sn atom, as our fit to measured intermetallics also finds, with a wide scatter. That changes its energy above the hull only where elemental Sn is a competing phase."], "caution": "Some of these results are doubtful; see the notes after them.", "structure": {"cell": {"a": 4.157, "c": 4.272}, "sites": [["Ag", "2e", 0, 0.5, 0.5], ["Zn", "1a", 0, 0, 0], ["Sn", "1c", 0.5, 0.5, 0]], "relaxed_in": "r²SCAN", "starting_structure": "a calculated one from the Alexandria database"}, "values": {"sites": null}, "ground_state": {"method": "r²SCAN", "program": "dft", "energy_above_hull_meV_per_atom": 124, "magnetic_order": "none"}, "notes_on_the_results": {"notes": ["The gradients are for atoms at rest. Vzz is the tensor's principal value of largest size, in 10²¹ V/m², and η its asymmetry. C_Q is the size of eQVzz/h, for ⁶⁷Zn, which has spin 5/2 and Q = +122 mb (Stone, IAEA, INDC(NDS)-0833, 2021). None is given as a value, since a gradient at Zn didn't settle.", "The gradient at Zn didn't settle, since its Vzz of about 0.00 changes by 0.04 on a coarser mesh of k-points.", "Vzz at other sites: Ag −0.29, Sn +0.02. Vzz at Ag and Sn is unsure, since it changes much with the k-points.", "At another element's site that isn't called unsure, a coarser mesh of k-points may change the gradient by up to a quarter, or by 0.04 × 10²¹ V/m² where it is small."]}, "run_times": {"this_property": ["r²SCAN single point with electric field gradients (4 atoms, 12,996 k-points): 9 s on 16 vCPUs (AMD EPYC).", "r²SCAN single point with electric field gradients (4 atoms, 5,096 k-points): 35 s on 4 vCPUs (Intel Xeon).", "Together these used 4.7 vCPU-minutes."]}}